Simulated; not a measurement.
{"formula": "CoAl3O6", "space_group": "R3", "property": "large polarons", "method": {"name": "r²SCAN+U (U = 2.3 eV on Co), by Fröhlich's model and Feynman's solution of it, from the band masses, the Born charges and the vibrations at Γ", "program": "dft", "known_error": "In our tests on six simple semiconductors and halides, the electrons' coupling lay within 20% of the value that follows from measurements in five (listed by Devreese, arXiv:cond-mat/0004497) and was half of it in CuCl (whose measured phonon we took from memory), and holes, edges of d or f bands and compounds of Pb, Bi or Po weren't tested."}, "notes": ["Masses are in electron masses, at the polar phonons' energy from each band edge, and α is the Fröhlich coupling. The model leaves out short-range forces, which can trap a carrier whatever its α.", "Here k is in the reciprocal vectors of the cell that is given.", "The remaining notes are on the crystal's structure and ground state.", "In a compound of low-spin Fe, Co or Ni without moments, the gap in r²SCAN+U can be too wide as well as too narrow."], "structure": {"cell": {"a": 4.764, "c": 12.998}, "sites": [["Co", "3a", 0, 0, 0], ["Al", "3a", 0, 0, 0.199], ["Al", "3a", 0, 0, 0.4934], ["Al", "3a", 0, 0, 0.6947], ["O", "9b", 0.0267, 0.6692, 0.7626], ["O", "9b", 0.0315, 0.3612, 0.2616]], "relaxed_in": "r²SCAN+U (U = 2.3 eV on Co)", "starting_structure": "a calculated one, made by putting other elements into a structure from the Materials Project or the Crystallography Open Database and relaxing it with the learned potential PET-OMat"}, "values": {"electron_frohlich_coupling": 3.52, "electron_polaron_binding_meV": 364, "electron_polaron_mass_m_e": 15, "hole_frohlich_coupling": null, "hole_polaron_binding_meV": null, "hole_polaron_mass_m_e": null, "mean_longitudinal_polar_phonon_meV": 98}, "ground_state": {"method": "r²SCAN+U", "program": "dft", "energy_above_hull_meV_per_atom": 23, "magnetic_order": "none"}, "notes_on_the_results": {"notes": ["ε∞ is 4.02 and ε₀ is 9.62, and 1/ε∞ − 1/ε₀, as a mean over directions, is 0.144. The longitudinal polar modes that screen most lie at about 98 meV.", "Electrons, at a point near k = (0.16, 0.18, 0.93): the conductivity mass is 6.5, and α uses ⟨√m⟩² = 4.3. Summed over the polar modes, α is 3.52, and with a mean phonon of 98 meV the length √(ħ/2mω) is 3.0 Å. The polaron is bound by 364 meV, and its mass is 15. So heavy a carrier, with so short a length, may really be a small polaron, which this model doesn't describe. Many carriers would lie further from the edge than the band was followed, so the conductivity mass and the polaron's mass are rough. The band is no ellipsoid, and by a rough estimate its warping could change the polaron's mass by a tenth to a fifth.", "Holes, at the zone-boundary point k = (0, 0.5, 1): the conductivity mass is 6.1, and α uses ⟨√m⟩² = 5.5. Summed over the polar modes, α is 4.00, and with a mean phonon of 98 meV the length √(ħ/2mω) is 2.7 Å. The polaron is bound by 416 meV, and its mass is 18. With the band's anisotropy, the coupling adds to the polaron's mass, to first order, as α = 4.69 would in a round band. By direction and band, the masses run from about 2.4 to 16 or more, so one mass stands for them only roughly. The polaron's binding and mass are unsure, and α is rough, since the length is too short for a model that treats the crystal as a continuum. Many carriers would lie further from the edge than the band was followed, so the conductivity mass and the polaron's mass are rough. None of these numbers for the holes counts as a value, since in r²SCAN+U another valley at the zone-boundary point k = (0.5, 0, 0.5), or a flat stretch of the band, lies within 0.05 eV of their edge, and the model leaves that out.", "Each band within 0.12 eV of an edge is calculated out to 0.4 Å⁻¹ from it, and interpolated smoothly between the calculated directions. The conductivity mass is from the carriers' mean squared speed in those bands, by Boltzmann's weights. Their kT is set to two fifths of the phonons' energy, so that a parabolic band's current would be carried at that energy.", "For the coupling and the range of masses, a band is taken as a parabola in each direction, which understates α and the polaron's mass where it flattens further out. Where it doesn't reach the phonons' energy, the parabola is fitted where it comes nearest to that, and is rough. In the coupling, a split-off band counts by its Boltzmann factor at 300 K, or is left out if it's over 0.04 eV away and flat in some direction. A polaron's mass is the conductivity mass times the factor that Feynman's whole solution gives for the ellipsoid that best fits its band."]}, "run_times": {"this_property": ["r²SCAN+U DFPT Γ-point phonons, permittivity and Born charges with their ground state (10 atoms, 100 k-points, further k-points of its own for the field's response): 19 s on 16 vCPUs (AMD EPYC).", "r²SCAN+U single point with band energies, 2 runs (10 atoms, 448 k-points): 8 s (bands at 189 k-points) and 13 s (bands at 393 k-points) on 16 vCPUs (AMD EPYC).", "r²SCAN+U single point with band energies, 4 runs (10 atoms, 448 k-points): from 10 s to 14 s (both of those: bands at 7 k-points) on 4 vCPUs (AMD EPYC), summing to 48 s.", "Together these used 14 vCPU-minutes."]}}